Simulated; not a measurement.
{"formula": "ZrP2", "space_group": "Pnma", "property": "optical response and colour of a metal", "method": {"name": "r²SCAN", "program": "dft", "known_error": "In our tests on 21 metals, its reflectance near 633 nm missed the measured one by 4 percentage points in the median, but by 19 to 28 in copper, TiN and AuAl₂, and in an earlier test by 38 in VN."}, "notes": ["The spectrum is that of independent particles, without local fields or spin–orbit coupling. The free electrons' damping isn't calculated, but taken as 0.1 eV. The transitions between bands are smeared by 0.1 eV, and their lifetimes, which would smooth peaks and dips, are left out.", "A reflectance is a flat surface's at normal incidence, and the colour is that of its mirror reflection in daylight. They and ε are means over polarisations. The film is free-standing and has that mean ε, and the sunlight is AM1.5G. The sphere is far smaller than the wavelength, and a value for a range is a mean over photon energy. The dip is the lowest clear local minimum from 390 to 750 nm, and its place is only rough.", "The lowest plasmon is taken as the first energy at which ε₁ rises through zero with an ε₂ under 2, or under 5 if that zero is sharp. The strongest peak of energy loss can lie far higher. Over 8 eV ε₁ often grazes zero, so the plasmon can be many eV wide, and another zero could have counted. Its energy hasn't been tested against measurement."], "structure": {"cell": {"a": 6.516, "b": 3.527, "c": 8.793}, "sites": [["Zr", "4c", 0.2185, 0.25, 0.1623], ["P", "4c", 0.097, 0.25, 0.8545], ["P", "4c", 0.108, 0.25, 0.4606]], "relaxed_in": "r²SCAN", "starting_structure": "a measured one from the Crystallography Open Database"}, "values": {"unscreened_plasma_energy_of_free_electrons_eV": 2.25, "least_unscreened_plasma_energy_over_polarisations_eV": 1.57, "polarisation_of_plasmon_and_onset": "along a", "lowest_plasmon_eV": 19.5, "interband_onset_eV": null, "reflectance_percent": {"450 nm": 50, "550 nm": 47, "633 nm": 46, "650 nm": 46}, "permittivity_at_633_nm": {"ε1": 15, "ε2": 16}, "dip_in_reflectance": {"wavelength_nm": 650, "reflectance_percent": 46}, "interband_ε2": {"0.5 eV": 26, "0.75 eV": 28, "1 eV": 27, "1.25 eV": 19, "1.5 eV": 18, "2 eV": 16, "3 eV": 22, "5 eV": 17}, "colour_CIELAB": {"L*": 74, "a*": 0, "b*": -3, "C*": 3}, "sunlight_absorbed_by_an_opaque_piece_percent": 51, "daylight_through_a_10_nm_film_percent": 23, "width_of_hyperbolic_range_eV": 0.0, "absorption_of_a_small_sphere_in_water_um2_per_um3": {"400 to 700 nm": 7.4, "700 to 1350 nm": 3.6}, "mean_interband_ε2_from_800_to_2500_nm": 24}, "ground_state": {"method": "r²SCAN", "program": "dft", "energy_above_hull_meV_per_atom": 0, "magnetic_order": "none"}, "notes_on_the_results": {"notes": ["The free electrons' plasma energy is 2.25 eV (2.6 along a, 2.5 along b and 1.6 along c). The plasmon is given for light polarised along a, where the crystal conducts best. That polarisation's ε₁ first rises through zero at 0.36 eV, but with an ε₂ of 37 that is too damped to count as a plasmon. The lowest zero that is sharp, or has little loss, is the plasmon at 19.50 eV.", "Up to 8 eV, the mean ε₂ of the transitions between bands has a local peak of 23 at 3.3 eV. For light polarised along a, the ε₂ of the transitions between bands is already over 1 at 0.3 eV, the lowest energy that is looked at, so no onset is given. A clear window, in which it stays under 1 just above the plasmon, is looked for only where the plasmon lies under 5 eV.", "At 633 nm, depending on the polarisation, it reflects 48% along a, 47% along b and 44% along c, a contrast of 4 points.", "The absorption of a small sphere of it in water has no strong, clear peak between 0.5 and 5 eV, but rises to 32 μm² per μm³ by 5 eV. The sphere's plasmon needs ε₁ near −3.5 and a small ε₂.", "From 3.88 eV to 4.97 eV, ε₁ is negative for one polarisation and positive for another. But to count as hyperbolic it has to be larger in size than ε₂ in both, and no such range is 0.05 eV wide. Within that stretch it comes nearest at 4.36 eV, where ε is 0.43 + 19i along a, −2.7 + 18i along b and 2.5 + 17i along c."]}, "run_times": {"this_property": ["r²SCAN single point with independent-particle optics (12 atoms, 320 k-points, 81 empty bands): 61 min on 4 vCPUs (Intel Xeon)."]}}